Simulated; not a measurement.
{"formula": "Ca2SnSe4", "space_group": "Cmmm", "property": "band gap under pressure", "method": {"name": "r²SCAN+rVV10, from cells of slightly less and more volume with the shape and atoms relaxed, at 0 K", "program": "dft", "known_error": "In our tests of r²SCAN on nine mostly stiff crystals without moments, the gap's dE/d ln V was on average 1.0 eV from the measured one and its dE/dP 7 meV per GPa, though a soft crystal's error per GPa can be many times that."}, "notes": ["The slopes leave out spin–orbit coupling, which can change them."], "caution": "Some of these results are doubtful; see the notes after them.", "structure": {"cell": {"a": 8.406, "b": 11.722, "c": 4.003}, "sites": [["Ca", "4e", 0.25, 0.25, 0], ["Sn", "2c", 0.5, 0, 0.5], ["Se", "4g", 0.275, 0, 0], ["Se", "4j", 0, 0.2662, 0.5]], "relaxed_in": "r²SCAN+rVV10", "starting_structure": "a calculated one, made by putting other elements into a structure from the Materials Project or the Crystallography Open Database and relaxing it with the learned potential PET-OMat"}, "values": {"gap_slope_with_pressure_meV_per_GPa": null, "gap_slope_with_log_volume_eV": null, "least_direct_gap_slope_with_log_volume_eV": 0.27, "hydrostatic_bulk_modulus_GPa": 39.2}, "ground_state": {"method": "r²SCAN+rVV10", "program": "dft", "energy_above_hull_meV_per_atom": 51, "band_gap_eV": 0.7, "band_gap_with_spin_orbit_eV": 0.64, "magnetic_order": "none"}, "notes_on_the_results": {"notes": ["With 2% less and more volume (steps of 0.02 in ln V), and the shape and atoms relaxed, the pressure changes by +0.82 and −0.75 GPa, which is a bulk modulus of 39.2 GPa. Each 1% of volume changes a by 0.43%, b by 0.34% and c by 0.23%.", "The r²SCAN+rVV10 gap changes by −18 meV when squeezed and by +4 meV when stretched. Those make no single slope, as the bottom of the conduction bands moves to another k-point when squeezed. The squeezed side alone gives a dE/d ln V of 0.89 eV and the stretched side 0.22, and neither counts as a result.", "The least direct gap changes by −6 meV when squeezed and by +4 meV when stretched, so its dE/d ln V is 0.27 eV and its dE/dP is −6.9 meV per GPa.", "A slope of under 1 eV in the volume is within the method's error, so even its sign is unsure.", "The remaining notes are on the crystal's structure and ground state.", "Another structure of this formula, one built by analogy with a form of Ca₂SiSe₄, in space group Pnma, lies 14 meV per atom below the crystal.", "At its size, the gap in r²SCAN+rVV10 is typically 20 to 40% too narrow, by our tests, and can be under half the real one."]}, "run_times": {"this_property": ["r²SCAN+rVV10 relaxation in a fixed cell, 6 runs (7 atoms, 225 k-points): from 7 s (1 step) to 17 s (3 steps) on 16 vCPUs, summing to 64 s.", "r²SCAN+rVV10 single point with band energies, 3 runs (7 atoms, 120 k-points, bands at 38 k-points): 22 to 28 s each on 4 vCPUs (Intel Xeon), summing to 73 s.", "Together these used 22 vCPU-minutes."]}}